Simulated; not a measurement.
{"formula": "V4Ru5Ga", "space_group": "P4/mmm", "property": "plasma frequency and Fermi velocity", "method": {"name": "r²SCAN", "program": "The DFT code and BoltzTraP2 26.3.1", "known_error": "In our tests on 28 metals, its plasma frequencies missed the measured ones by 13% in the median and were mostly too high, most of all in the magnets Fe and FeSn, at 1.7 and 2.6 times the measured."}, "notes": ["BoltzTraP2 interpolated the bands from 387 irreducible k-points. The sums over the Fermi surface are at 300 K, without spin–orbit coupling. The plasma frequency is Drude's, unscreened. All electrons are taken to have one mean free path λ, which isn't calculated. Correlations that make electrons heavier are left out.", "These are the figures of the magnetic order that is given, and can change much with that order.", "The remaining notes are on the crystal's structure and ground state.", "r²SCAN can give a metal moments that are too large, or that the real one lacks, and can choose the wrong order."], "caution": "The crystal's structure or ground state is in some doubt; see the notes after the results.", "values": {"plasma_frequency_eV": 3.71, "rms_fermi_velocity_1e5_m_per_s": 2.98, "resistivity_times_mean_free_path_1e-16_ohm_m2": 12.4, "lowest_plasma_frequency_eV": 1.58, "highest_plasma_frequency_eV": 4.41, "resistivity_times_mean_free_path_along_best_axis_1e-16_ohm_m2": 9.05, "resistivity_times_mean_free_path_along_worst_axis_1e-16_ohm_m2": 48.9, "spin_polarisation_of_current_percent": 17}, "structure": {"cell": {"a": 2.993, "c": 14.966}, "sites": [["V", "2g", 0, 0, 0.1007], ["V", "2g", 0, 0, 0.3028], ["Ru", "1c", 0.5, 0.5, 0], ["Ru", "2h", 0.5, 0.5, 0.1972], ["Ru", "2h", 0.5, 0.5, 0.3969], ["Ga", "1b", 0, 0, 0.5]], "relaxed_in": "r²SCAN", "starting_structure": "a calculated one from the Alexandria database"}, "ground_state": {"method": "r²SCAN", "program": "dft", "energy_above_hull_meV_per_atom": 35, "magnetic_order": "ferromagnetic", "kind_of_order_is_decided_in_this_method": false}, "notes_on_the_results": {"notes": ["The plasma frequency is 4.41 eV in the ab plane and 1.58 along c, with a root mean square of 3.71.", "The resistivity times λ is 9.05 × 10⁻¹⁶ Ω m² in the ab plane and 48.9 along c, with a harmonic mean of 12.4.", "The mean plasma frequency is 2.84 eV for the majority spin and 2.39 eV for the minority spin, which add in squares. In these sums the two spins have 0.68 and 0.12 states per eV and atom, with root-mean-square velocities of 2.47 and 4.97 × 10⁵ m/s. With one relaxation time, the current's spin polarisation is 17%, in favour of the majority spin.", "The remaining notes are on the crystal's structure and ground state.", "The magnetic order is undecided, since the lowest states are too close to rank with confidence."]}, "run_times": {"this_property": ["r²SCAN single point with band energies, 5 runs (10 atoms, 676 k-points, spin-polarised): from 15 s (bands at 70 k-points) to 38 s (bands at 320 k-points) on 16 vCPUs (AMD EPYC), summing to 2.3 min.", "BoltzTraP2, band interpolation and Boltzmann transport, 3 runs (10 atoms, 23 bands): from 10 s (387 irreducible k-points) to 13 s (156 irreducible k-points) on 4 vCPUs (AMD EPYC), summing to 36 s.", "Together these used 39 vCPU-minutes."]}}